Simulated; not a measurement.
{"formula": "Y2Pt3AuSn4", "space_group": "P-4m2", "property": "optical response and colour of a metal", "method": {"name": "r²SCAN", "program": "dft", "known_error": "In our tests on 21 metals, its reflectance near 633 nm missed the measured one by 4 percentage points in the median, but by 19 to 28 in copper, TiN and AuAl₂, and in an earlier test by 38 in VN."}, "notes": ["The spectrum is that of independent particles, without local fields or spin–orbit coupling. The free electrons' damping isn't calculated, but taken as 0.1 eV. The transitions between bands are smeared by 0.1 eV, and their lifetimes, which would smooth peaks and dips, are left out.", "A reflectance is a flat surface's at normal incidence, and the colour is that of its mirror reflection in daylight. They and ε are means over polarisations. The film is free-standing and has that mean ε, and the sunlight is AM1.5G. The sphere is far smaller than the wavelength, and a value for a range is a mean over photon energy.", "The lowest plasmon is taken as the first energy at which ε₁ rises through zero with an ε₂ under 2, or under 5 if that zero is sharp. The strongest peak of energy loss can lie far higher. Over 8 eV ε₁ often grazes zero, so the plasmon can be many eV wide, and another zero could have counted. Its energy hasn't been tested against measurement."], "values": {"unscreened_plasma_energy_of_free_electrons_eV": 5.2, "least_unscreened_plasma_energy_over_polarisations_eV": 5.14, "polarisation_of_plasmon_and_onset": "none, as they are those of the mean ε", "lowest_plasmon_eV": 13.41, "interband_onset_eV": null, "reflectance_percent": {"450 nm": 45, "550 nm": 48, "633 nm": 50, "650 nm": 49}, "permittivity_at_633_nm": {"ε1": 2.1, "ε2": 17}, "interband_ε2": {"0.5 eV": 31, "0.75 eV": 25, "1 eV": 22, "1.25 eV": 19, "1.5 eV": 15, "2 eV": 17, "3 eV": 12, "5 eV": 6.7}, "colour_CIELAB": {"L*": 75, "a*": 1, "b*": 3, "C*": 3}, "sunlight_absorbed_by_an_opaque_piece_percent": 43, "daylight_through_a_10_nm_film_percent": 30, "width_of_hyperbolic_range_eV": 0.0, "absorption_of_a_small_sphere_in_water_um2_per_um3": {"400 to 700 nm": 18, "700 to 1350 nm": 7.4}, "mean_interband_ε2_from_800_to_2500_nm": 22}, "structure": {"cell": {"a": 4.483, "c": 10.978}, "sites": [["Y", "2g", 0, 0.5, 0.2362], ["Pt", "1a", 0, 0, 0], ["Pt", "2g", 0, 0.5, 0.6311], ["Au", "1b", 0.5, 0.5, 0], ["Sn", "1c", 0.5, 0.5, 0.5], ["Sn", "1d", 0, 0, 0.5], ["Sn", "2g", 0, 0.5, 0.8645]], "relaxed_in": "r²SCAN", "starting_structure": "a guess, made by putting other elements into a known structure and scaling its cell"}, "ground_state": {"method": "r²SCAN", "program": "dft", "energy_above_hull_meV_per_atom": 126, "magnetic_order": "none"}, "notes_on_the_results": {"notes": ["The free electrons' plasma energy is 5.20 eV (5.2 across c and 5.1 along c). The mean ε₁ first rises through zero at 1.78 eV, but with an ε₂ of 14 that is too damped to count as a plasmon. The lowest zero that is sharp, or has little loss, is the plasmon at 13.41 eV.", "The mean ε₂ of the transitions between bands is already over 1 at 0.3 eV, the lowest energy that is looked at, so no onset is given. A clear window, in which it stays under 1 just above the plasmon, is looked for only where the plasmon lies under 5 eV.", "At 633 nm, by axis, ε is 4.3 + 20i across c and −2.2 + 11i along c.", "The absorption of a small sphere of it in water has no strong, clear peak between 0.5 and 5 eV, but rises to 67 μm² per μm³ by 5 eV. The sphere's plasmon needs ε₁ near −3.5 and a small ε₂.", "From 2.99 eV to 3.76 eV, ε₁ is negative for one polarisation and positive for another, and that is the widest of several such stretches. But to count as hyperbolic it has to be larger in size than ε₂ in both, and no such range is 0.05 eV wide. Within that stretch it comes nearest at 3.20 eV, where ε is −1.0 + 11i across c and 1.2 + 12i along c."]}, "run_times": {"this_property": ["r²SCAN single point with independent-particle optics (10 atoms, 256 k-points, 128-point k-mesh for the optics, 166 bands, k·p interpolation between the k-points): 2.2 min on 4 vCPUs (AMD EPYC)."]}}